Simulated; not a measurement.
{"formula": "SrMg2Bi2", "space_group": "P-3m1", "property": "point defect", "of": {"defect": "Mg vacancy"}, "method": {"name": "r²SCAN+rVV10 supercell at one k-point, searched from several starting structures in PBEsol, corrected for its size, and set against HSE06's band edges", "program": "VASP 6.6.1, with our DFT code for the band edges and the permittivity, and pydefect 0.10.1 for the correction"}, "notes": ["Charges from +2 to −2 were calculated, in a supercell of 50 atoms whose images lie 11.5 Å apart. There, at one mean-value k-point, away from Γ, VASP relaxed 15 defect structures with PBEsol, and then, with r²SCAN+rVV10, the best at each charge that the defect held. A relaxation stops, often at its first step in the second functional, once it is predicted to gain under 4 meV more in the first or 8 meV in the second, and that gain is counted. One that runs out of steps may have up to 50 meV left. The size correction (after Kumagai and Oba) uses a static permittivity of 15.0 to 16.3 by axis.", "At a charge of 0 or above, the vacancy's holes can bond the anions around it in many ways. So further starting structures brought those anions together, or moved one towards the empty site. The most promising new structures, if any, were also relaxed in r²SCAN+rVV10, and count where it finds them clearly lower. A still lower one isn't ruled out.", "Only the nearest neighbours are listed, so longer bonds may be left out.", "The remaining notes are on the crystal's structure and ground state.", "The ground state's two gaps alone don't show whether spin–orbit coupling has inverted the bands.", "Without spin–orbit coupling, the gap in r²SCAN+rVV10 of a compound of Pb, Bi or Po can be far wider than the real one, as it is in PbTe and Bi₂Te₃.", "With spin–orbit coupling a gap in r²SCAN+rVV10 is usually too narrow, unless the bands are inverted, so it needn't be nearer the real one than the gap without."], "caution": "Some of these results are doubtful; see the notes after them.", "values": {"host_band_gap_eV": 1.13, "stable_charges": [0, -1, -2], "transition_levels": [{"charges": "0/-1", "above_valence_band_eV": 0.02, "below_conduction_band_eV": 1.1, "kind": "shallow acceptor"}, {"charges": "-1/-2", "above_valence_band_eV": 0.08, "below_conduction_band_eV": 1.04, "kind": "shallow acceptor"}], "formation_energy_with_fermi_level_at_valence_band_top_eV": {"+2": 2.38, "0": 1.99, "-1": 2.01, "-2": 2.09}, "formation_energy_with_fermi_level_in_mid_gap_eV": 0.97, "growth_for_these_energies": {"favours_the_defect": "most", "chemical_potentials_from_elements_at_0_K_eV": {"Mg": -0.8}, "in_equilibrium_with": ["solid SrBi₂ (structure by analogy)"]}, "opposite_growth": {"chemical_potentials_from_elements_at_0_K_eV": {"Mg": 0.0}, "in_equilibrium_with": ["elemental Mg"], "adds_to_formation_energy_eV": 0.8}}, "structure": {"cell": {"a": 4.798, "c": 7.936}, "sites": [["Sr", "1a", 0, 0, 0], ["Mg", "2d", "1/3", "2/3", 0.3742], ["Bi", "2d", "1/3", "2/3", 0.7467]], "relaxed_in": "r²SCAN+rVV10", "starting_structure": "a calculated one from the Materials Project"}, "ground_state": {"method": "r²SCAN+rVV10", "program": "our DFT code", "energy_above_hull_meV_per_atom": 0, "magnetic_order": "none"}, "notes_on_the_results": {"notes": ["Aligned by the mean electrostatic potential, HSE06's valence-band top lies 0.15 eV below r²SCAN+rVV10's, and its conduction-band bottom 0.12 eV below r²SCAN+rVV10's, whose gap is 1.10 eV with the supercell's settings. These values leave out spin–orbit coupling, which narrows the ground state's gap by 0.57 eV. Unless it is said below, a deep level stays put while those edges move, so its depth changes by that edge's shift.", "The level (0/−1) is shallow: no deeper state of its hole was found by a search that began in PBEsol, and a hydrogen-like model with a calculated band mass of 0.37 free-electron masses binds it by roughly 0.021 eV. The level (−1/−2) is shallow: no deeper state of its hole was found by a search that began in PBEsol, and a hydrogen-like model with a calculated band mass of 0.37 free-electron masses binds it by roughly 0.083 eV. No positive state was found to be stable in the gap (though the crossing (+2/−2) lies only 0.07 eV inside the valence band).", "At a charge of −2, its 4 nearest Bi (at first 2.94 Å away) move by up to 0.2 Å outwards and 0.1 Å inwards, and its 3 nearest Mg (at first 3.41 Å away) move about 0.2 Å inwards.", "At a charge of +2 it or the atoms near it can rearrange, but the best such structure that was found misses being stable by 0.39 eV where it comes nearest: one Bi atom nearby moves 2.8 Å, into the empty site, and then has 3 Bi at 3.17 Å and 3 Mg at 3.37 to 3.43 Å.", "With the Fermi level at the valence-band top, the formation energy is 2.75 eV at a charge of +1. By these runs that charge is never stable, and in a larger cell the defect may not keep it.", "With the Fermi level less than 0.08 eV below the conduction-band bottom its energy is below zero, so it would form until it had pushed the Fermi level back."], "on_the_method": {"known_error": "This sort of defect wasn't checked systematically, but donors' levels deeper than 0.1 eV were 0.4 eV from measured ones on average, and anion vacancies' 0.6 eV; formation energies were 0.5 eV off for Schottky and Frenkel pairs, nearly all in halides, and a like calculation of neutral oxygen vacancies was 0.8 eV off."}}, "run_times": {"this_property": ["Our DFT code, r²SCAN single point, 2 runs (5 atoms): 4 s (75 k-points) and 8 s (288 k-points) on 4 vCPUs (AMD EPYC).", "Our DFT code, r²SCAN single point with band energies, 2 runs (5 atoms, 75 k-points): 6 s (bands at 19 k-points) and 8 s (bands at 68 k-points) on 4 vCPUs (AMD EPYC).", "Our DFT code, HSE06 single point with band energies (5 atoms, 144 k-points, bands at 1 k-point): 36 s on 16 vCPUs (AMD EPYC).", "Our DFT code, r²SCAN single point with band energies (5 atoms, 144 k-points, bands at 4 k-points): 7 s on 4 vCPUs (AMD EPYC).", "Our DFT code, r²SCAN DFPT Γ-point phonons, permittivity and Born charges with their ground state (5 atoms, 196 k-points, 847-point k-mesh for the density and further k-points of its own for the field's response): 48 s on 16 vCPUs (AMD EPYC).", "pydefect, finite-size charge corrections, 11 runs: 2 to 3 s each on 4 vCPUs, summing to 26 s.", "Its runs, timed or not, include those on the perfect crystal, and any on an element, but not those behind its hull of competing phases."]}}